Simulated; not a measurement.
{"formula": "Na4GaIr3S8", "space_group": "R-3m", "property": "effective masses", "method": {"name": "r²SCAN without spin–orbit coupling or phonons, as the bare bands' conductivity masses, averaged over each edge's carriers at 300 K", "program": "The DFT code and BoltzTraP2 26.3.1", "known_error": "In our tests against HSE06 with spin–orbit coupling, r²SCAN's mean masses were 8% off for the electrons of 12 semiconductors and 13% off for the holes of nine, which were mostly too light."}, "notes": ["A carrier's mass is the harmonic mean over directions.", "The distance to the next band is the least at one k-point, among the states within 0.1 eV of the edge.", "The calculated cell is nearly 4 copies of a smaller one. That folds the bands, so the next band can be the same one, brought from another wavevector.", "The remaining notes are on the crystal's structure and ground state.", "The gap in r²SCAN is typically 20 to 30% too narrow, by our tests."], "values": {"electron_mass_mₑ": 0.47, "electron_masses_by_direction_mₑ": {"in the ab plane": 0.38, "along c": 0.93}, "electron_density_of_states_mass_mₑ": 1.1, "effective_density_of_conduction_states_at_300_K_per_cm3": 2.7e+19, "distance_to_the_next_conduction_band_eV": 0.13, "hole_mass_mₑ": 1.4, "hole_masses_by_direction_mₑ": {"in the ab plane": 1.2, "along c": 1.9}, "hole_density_of_states_mass_mₑ": 3.0, "effective_density_of_valence_states_at_300_K_per_cm3": 1.3e+20, "distance_to_the_next_valence_band_eV": 0.16}, "structure": {"cell": {"a": 7.262, "c": 18.872}, "sites": [["Na", "3a", 0, 0, 0], ["Na", "9e", 0.5, 0, 0], ["Ga", "3b", 0, 0, 0.5], ["Ir", "9d", 0.5, 0, 0.5], ["S", "6c", 0, 0, 0.2288], ["S", "18h", 0.1621, 0.8379, 0.1019]], "relaxed_in": "r²SCAN", "starting_structure": "a calculated one from the Alexandria database"}, "ground_state": {"method": "r²SCAN", "program": "dft", "energy_above_hull_meV_per_atom": 23, "magnetic_order": "none"}, "run_times": {"this_property": ["r²SCAN single point with band energies (16 atoms, 50 k-points, bands at 32 k-points): 20 s on 4 vCPUs (Intel Xeon).", "r²SCAN single point with band energies, 5 runs (16 atoms, 50 k-points): from 16 s (bands at 177 k-points) to 31 s (bands at 261 k-points) on 16 vCPUs (Intel Xeon), summing to 1.9 min.", "BoltzTraP2, band interpolation and Boltzmann transport (16 atoms, 7 bands, 531 irreducible k-points): 14 s on 4 vCPUs (AMD EPYC).", "Together these used 33 vCPU-minutes."]}}